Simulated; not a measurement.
{"formula": "Cu2InGaO4", "space_group": "P-3m1", "property": "Seebeck coefficient against doping and temperature", "of": {"carriers": "electrons"}, "method": {"name": "Boltzmann equation at a constant relaxation time, on HSE06's bands with spin–orbit coupling, as our own script fitted them to its levels and r²SCAN's", "program": "The DFT code and BoltzTraP2 26.3.1", "known_error": "In our tests on 16 doped crystals with gaps under 1 eV in r²SCAN, it missed 66 measured coefficients by 20 μV/K in the median, and nine in ten by under 70. Our checks add no k-points between the lines that a note describes, so a value can occasionally be off by several times what they show, above all where many bands cross near an edge, as in a supercell."}, "notes": ["Each mass is that of one parabolic band with as many electrons and the same conductivity or Seebeck coefficient.", "The values without an axis are for grains of all orientations side by side.", "While one sign of carrier conducts, the coefficient depends on how the relaxation time changes with energy, and not on its length. The second set of values has scattering in proportion to the density of states, which in doped crystals missed measurements by more, nearly always falling short, and sometimes had the wrong sign.", "The highest power factor is sought among the dopings of 10¹⁷ to 10²¹ per cm³ that give the coefficient the carriers' own sign, and leave the Fermi level within 0.5 eV of the gap.", "Doping only moves the Fermi level in the static crystal's bands, which is crude at 10²¹ per cm³. Phonon drag and polarons are left out, and whether the crystal can be so doped or so heated isn't calculated.", "The remaining notes are on the crystal's structure and ground state.", "r²SCAN binds monovalent Cu in oxides too weakly against divalent Cu and the metal, by about 0.1 eV for each Cu atom in our test against measurement. So it makes Cu₂O unstable against CuO and Cu, though the real one is stable.", "r²SCAN puts Cu's and Ag's filled d levels too high, so such a compound's gap is typically 0.8 to 1.5 eV too narrow, and can close."], "caution": "Some of these results are doubtful; see the notes after them.", "structure": {"cell": {"a": 3.132, "c": 11.548}, "sites": [["Cu", "2d", "1/3", "2/3", 0.2584], ["In", "1a", 0, 0, 0], ["Ga", "1b", 0, 0, 0.5], ["O", "2d", "1/3", "2/3", 0.0992], ["O", "2d", "1/3", "2/3", 0.4177]], "relaxed_in": "r²SCAN", "starting_structure": "a calculated one from the Open Quantum Materials Database"}, "values": {"net_doping_per_cm3": [1e+18, 1e+19, 1e+20, 1e+21], "seebeck_coefficient_microvolt_per_K": {"300 K": [-393, -202, -61, null], "600 K": [-481, -285, -113, null], "900 K": [-532, -336, -152, null]}, "seebeck_coefficient_with_scattering_by_density_of_states_microvolt_per_K": {"300 K": [-350, -164, -38, null], "600 K": [-435, -241, -77, null], "900 K": [-484, -288, -110, null]}, "seebeck_coefficient_by_axis_microvolt_per_K": {"a": {"300 K": [-393, -203, -61, null], "600 K": [-481, -286, -114, null], "900 K": [-534, -338, -156, null]}, "c": {"300 K": [-391, -201, -61, null], "600 K": [-479, -284, -111, null], "900 K": [-528, -331, -145, null]}}, "conductivity_over_relaxation_time_1e18_per_ohm_m_s": {"300 K": [0.061, 0.61, 5.9, null], "600 K": [0.06, 0.6, 5.8, null], "900 K": [0.058, 0.58, 5.6, null]}, "conductivity_over_relaxation_time_by_axis_1e18_per_ohm_m_s": {"a": {"300 K": [0.062, 0.62, 6.0, null], "600 K": [0.061, 0.61, 5.9, null], "900 K": [0.06, 0.59, 5.8, null]}, "c": {"300 K": [0.06, 0.59, 5.7, null], "600 K": [0.058, 0.58, 5.5, null], "900 K": [0.056, 0.55, 5.2, null]}}, "fermi_level_above_the_conduction_band_bottom_eV": {"300 K": [-0.05, 0.02, 0.17, null], "600 K": [-0.16, -0.03, 0.15, null], "900 K": [-0.29, -0.11, 0.13, null]}, "conductivity_mass_in_electron_masses": {"300 K": [0.46, 0.46, 0.48, null], "600 K": [0.47, 0.47, 0.49, null], "900 K": [0.48, 0.49, 0.5, null]}, "seebeck_mass_in_electron_masses": {"300 K": [0.46, 0.45, 0.45, null], "600 K": [0.45, 0.45, 0.45, null], "900 K": [0.45, 0.45, 0.45, null]}, "highest_power_factor_over_relaxation_time_1e10_W_per_m_K2_s": {"300 K": 2.8, "600 K": 7.6, "900 K": 13}, "doping_at_that_power_factor_per_cm3": {"300 K": 3e+19, "600 K": 7e+19, "900 K": 1e+20}, "seebeck_coefficient_at_that_power_factor_microvolt_per_K": {"300 K": -135, "600 K": -138, "900 K": -144}, "gap_of_these_bands_eV": 1.86}, "ground_state": {"method": "r²SCAN", "program": "dft", "energy_above_hull_meV_per_atom": 66, "magnetic_order": "none"}, "notes_on_the_results": {"notes": ["The bands are r²SCAN's, corrected by a fit to HSE06's own levels at 45 k-points. Near the edges the fit misses a point that is left out of it by about 4 meV, on average.", "The bands have a gap of 1.86 eV, against a gap of 0.80 eV in r²SCAN with spin–orbit coupling.", "Within 0.3 eV of their bottom, the conduction bands have minima at Γ (one valley).", "The sums count the calculated bands' states within 1.2 eV of the band edges, with BoltzTraP2's limit on the Fermi function's argument (fd._FD_XMAX) set to 60. For the second set, our script finds the mean squared velocity at each energy in bins of 0.005 meV, on up to eight randomly shifted k-meshes.", "BoltzTraP2 interpolated the bands from 408 k-points that symmetry leaves distinct, and misses further points near the edges by about 2 meV. The crystal's lattice planes lie up to 11.5 Å apart, so each k-point near a band edge was put on a line of 16 across the zone, at right angles to those planes. As a check, the sums were repeated with lines of half as many, and with a Fourier series that is smoother from one line to the next, each time with other random shifts. That changes the given tables of Seebeck coefficients and conductivities by 2% or less, with a coefficient's size taken as at least 86 μV/K and at most 500.", "A null Seebeck coefficient at one doping is where the Fermi level would lie over 0.5 eV beyond the gap, which wasn't calculated."]}, "run_times": {"this_property": ["r²SCAN+SOC single point with band energies, 4 runs (8 atoms, 225 k-points): from 10 s (bands at 33 k-points) to 20 s (bands at 152 k-points) on 16 vCPUs (AMD EPYC), summing to 56 s.", "Gaussian-process model of a hybrid's correction to the bands, 3 runs: 1 to 2 s each on 4 vCPUs (AMD EPYC), summing to 4 s.", "HSE06+SOC single point with band energies, 2 runs (8 atoms, 54 k-points, light settings): 55 s (bands at 15 k-points) and 58 s (bands at 18 k-points) on 16 vCPUs (AMD EPYC).", "r²SCAN+SOC single point with band energies, 2 runs (8 atoms, 225 k-points, bands at 109 k-points): 25 s each on 16 vCPUs (Intel Xeon).", "BoltzTraP2, band interpolation and Boltzmann transport, 3 runs (8 atoms, 5 bands): from 8 s (220 irreducible k-points) to 17 s (408 irreducible k-points) on 4 vCPUs (AMD EPYC), summing to 40 s.", "BoltzTraP2, band interpolation and search for valleys (8 atoms, 5 bands, 196 irreducible k-points): 3 s on 4 vCPUs (AMD EPYC).", "Together these used 62 vCPU-minutes."]}}